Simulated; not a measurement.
{"formula": "Ti5Zn2Ga", "space_group": "I4/mmm", "property": "relaxed structure and formation energy", "method": {"name": "r²SCAN", "program": "dft", "known_error": "On alloys and other crystals with few anions or none in our tests, it missed measured formation enthalpies by 0.05 eV per atom and volumes by 1.5% on average. Its competing phases and elements may have used any of our builds. Put on one zero, their energies agreed within 0.13 meV per atom in nine of ten, but about one magnetic run in fifty ended in another state."}, "notes": ["A learned potential took the relaxation's first steps, and DFT finished it. No distortion of lower symmetry was looked for, except any that an order of spins or orbitals brings, so the crystal may be unstable against one.", "The hull is built from a list of measured and predicted phases of these elements, in the same method. Most of those were relaxed by a learned potential and then loosely by DFT, which in a few left the potential's cell as it was.", "In our tests the cohesive energies of 22 transition metals missed by 0.4 eV per atom on average, and a compound carries its elements' errors in proportion.", "The states at the Fermi level are averaged over about 0.1 eV.", "A label such as Ti1 counts that element's sites, in the structure's order.", "The formation energy is relative to ω-Ti (lower in r²SCAN than its usual form), hcp Zn and α-Ga.", "Our list of phases has no other structure of this formula, so none was compared.", "r²SCAN can give a metal moments that are too large, or that the real one lacks, and can choose the wrong order."], "caution": "Some of these results are doubtful; see the notes after them.", "structure": {"cell": {"a": 3.972, "c": 16.081}, "sites": [["Ti", "2a", 0, 0, 0], ["Ti", "8g", 0, 0.5, 0.128], ["Zn", "4e", 0, 0, 0.2503], ["Ga", "2b", 0, 0, 0.5]], "relaxed_in": "r²SCAN", "before_relaxation": {"source": "a calculated one from the Alexandria database", "space_group": "I4/mmm", "cell": {"a": 3.975, "c": 16.099}, "sites": [["Ti", "2a", 0, 0, 0], ["Ti", "8g", 0, 0.5, 0.1262], ["Zn", "4e", 0, 0, 0.2502], ["Ga", "2b", 0, 0, 0.5]]}}, "values": {"formation_energy_eV_per_atom": -0.294, "energy_above_hull_meV_per_atom": 12, "cohesive_energy_eV_per_atom": 3.94, "band_gap_eV": 0.0, "states_at_fermi_level_per_eV_per_atom": 0.64, "unenhanced_sommerfeld_coefficient_mJ_per_K2_per_mol_of_atoms": 1.51, "density_g_per_cm3": 5.76, "volume_Å3_per_atom": 15.86, "magnetic_order": "ferrimagnetic", "kind_of_order_is_decided_in_this_method": false, "net_moment_μB_per_formula_unit": 2.31, "dimensions_of_bonding": 3, "is_polar": false, "nearest_neighbours_Å": {"Ti–Zn": 2.79, "Ti–Ga": 2.81}, "neighbours": {"Ti1": "4 Ga at 2.81 Å and 8 Ti at 2.86 Å [cuboctahedron]", "Ti2": "4 Zn at 2.79 Å, 6 Ti (4 at 2.81 and 2 at 2.86 Å) and 2 Ga at 2.86 Å [cuboctahedron]", "Zn": "8 Ti at 2.79 Å and 4 Zn at 2.81 Å [cuboctahedron]", "Ga": "12 Ti (4 at 2.81 and 8 at 2.86 Å) [cuboctahedron]"}, "shortest_distances_of_other_pairs_Å": {"Ga–Ga": 3.97}, "lowest_mixture_of_other_formulas": [{"formula": "Ti2Ga", "space_group": "P6_3/mmc", "share_of_atoms": 0.375, "formation_energy_eV_per_atom": -0.46, "structure_is_from": "the Materials Project"}, {"formula": "Ti2Zn", "space_group": "I4/mmm", "share_of_atoms": 0.375, "formation_energy_eV_per_atom": -0.18, "structure_is_from": "the Materials Project"}, {"formula": "TiZn", "space_group": "P4/mmm", "share_of_atoms": 0.25, "formation_energy_eV_per_atom": -0.263, "structure_is_by_analogy": true}], "energy_above_that_mixture_meV_per_atom": 12}, "notes_on_the_results": {"notes": ["The relaxed crystal is itself among the listed phases, one from Alexandria.", "The magnetic order is undecided, since the lowest states are too close to rank with confidence."]}, "run_times": {"relaxation_and_ground_state": ["The learned potential PET-MAD, first guess at the structure, which DFT may not use (8 atoms): 10 s on 4 vCPUs (AMD EPYC).", "r²SCAN single point (8 atoms, 64 k-points, spin-polarised): 19 s on 4 vCPUs (AMD EPYC).", "r²SCAN relaxation, 2 runs (spin-polarised): 15 s (8 atoms, 400 k-points, 6 steps) and 23 s (16 atoms, 392 k-points, 4 steps) on 16 vCPUs (AMD EPYC).", "r²SCAN single point, 12 runs (8 atoms): from 7 s (243 k-points, light settings) to 32 s (675 k-points, spin-polarised) on 4 vCPUs (AMD EPYC), summing to 3.7 min.", "r²SCAN single point, 8 runs (16 atoms, spin-polarised): from 8 s (196 k-points, light settings) to 21 s (200 k-points, light settings) on 16 vCPUs (AMD EPYC), summing to 1.8 min.", "r²SCAN single point with band energies (8 atoms, 784 k-points, bands at 157 k-points, spin-polarised): 17 s on 16 vCPUs (AMD EPYC).", "Together these used 60 vCPU-minutes."]}}